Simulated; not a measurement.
{"formula": "Pa2C2S", "space_group": "C2/c", "property": "magnetic moments under pressure", "method": {"name": "r²SCAN, from cells of slightly less and more volume with the shape and atoms relaxed, at 0 K", "program": "dft", "known_error": "In our tests of r²SCAN on three strongly magnetic metals, the net moment's fall with pressure was within 12% of the measured one in two of them, but three times too small in YFe₂, and in 29 crystals whose d ln m/d ln V was 1 or more, another meta-GGA found no magnetic order in half, and typically differed by a factor of two in the rest."}, "notes": ["The values leave out spin–orbit coupling.", "The remaining notes are on the crystal's structure and ground state.", "Few compounds of Pa have been made, so a missing competing phase is likelier than usual.", "A partly filled 5f shell has several states in r²SCAN, and a calculation can end in one that is up to 0.1 eV per atom above the lowest, with another gap and another ranking of the magnetic orders. In our tests, r²SCAN's volumes for metals with moments on uranium, plutonium or americium ran from 6% too small to 15% too large.", "The ground state's moments on protactinium are the spins alone, without the orbital moments that spin–orbit coupling brings. The real moments on protactinium, and their order, may be quite different, and in many such metals they vanish.", "DFT can miss strong correlation in the 5f bands of protactinium, so the real states at the Fermi level may be quite different."], "caution": "The crystal's structure or ground state is in some doubt; see the notes after the results.", "structure": {"cell": {"a": 13.386, "b": 4.043, "c": 6.361, "beta": 101.05}, "sites": [["Pa", "8f", 0.1401, 0.1956, 0.144], ["C", "8f", 0.2195, 0.374, 0.5312], ["S", "4e", 0, 0.7036, 0.25]], "relaxed_in": "r²SCAN", "starting_structure": "a guess, made by putting other elements into another crystal's structure, and relaxing or resizing it with learned potentials"}, "values": {"log_moment_slope_with_log_volume": 5.48, "hydrostatic_bulk_modulus_GPa": 117}, "ground_state": {"method": "r²SCAN", "program": "dft", "energy_above_hull_meV_per_atom": 0, "magnetic_order": "antiferromagnetic"}, "notes_on_the_results": {"notes": ["With 2% less and more volume (steps of 0.02 in ln V), and the shape and atoms relaxed, in the same magnetic order, the pressure changes by +2.44 and −2.24 GPa, which is a bulk modulus of 117 GPa. Each 1% of volume changes a by 0.44%, b by 0.29% and c by 0.27%, and the angles too.", "The integral of the spin density's size, which is 0.28 μB per atom, changes by −11.97% when squeezed and by +9.93% when stretched, so d ln m/d ln V is 5.48.", "The remaining notes are on the crystal's structure and ground state.", "Only some starts reach its moments, and DFT often gives such a metal moments that the real one lacks, so this one's may not be real."]}, "run_times": {"this_property": ["r²SCAN relaxation in a fixed cell, 7 runs (10 atoms, 576 k-points, spin-polarised): from 2.7 min (2 steps) to 10 min (5 steps) on 16 vCPUs, summing to 42 min."]}}